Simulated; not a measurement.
{"formula": "CaSnSiO5", "space_group": "C2/c", "property": "relaxed structure and ground state", "method": {"name": "revPBE+D3", "program": "dft", "in_general": "The crystal is relaxed with density functional theory in a plane-wave PAW code, using revPBE+D3, with spin. That is revPBE, a GGA functional, with the D3(BJ) correction for dispersion forces. DFT starts from a learned potential's guess (PET-MAD or PET-OMat) where that lies near the starting structure, and from the starting structure too where the guess goes far. A few collinear magnetic orders are tried wherever a moment survives, and the relaxation keeps the starting symmetry unless such an order lowers it. All this is at 0 K, for perfectly ordered crystals, without zero-point energy, spin–orbit coupling or a Hubbard U."}, "structure": {"cell": {"a": 6.696, "b": 8.959, "c": 7.172, "beta": 113.23}, "sites": [["Ca", "4e", 0, 0.3396, 0.25], ["Sn", "4a", 0, 0, 0], ["Si", "4e", 0, 0.6822, 0.25], ["O", "4e", 0, 0.0909, 0.25], ["O", "8f", 0.1142, 0.2125, 0.6302], ["O", "8f", 0.1727, 0.4322, 0.9173]], "relaxed_in": "revPBE+D3", "starting_structure": "a measured one from the Crystallography Open Database", "before_relaxation": {"space_group": "C2/c", "cell": {"a": 6.668, "b": 8.89, "c": 7.152, "beta": 113.36}, "sites": [["Ca", "4e", 0, 0.3372, 0.25], ["Sn", "4a", 0, 0, 0], ["Si", "4e", 0, 0.6815, 0.25], ["O", "4e", 0, 0.087, 0.25], ["O", "8f", 0.112, 0.2116, 0.63], ["O", "8f", 0.176, 0.4321, 0.9147]]}}, "values": {"volume_Å3_per_atom": 12.35, "density_g_per_cm3": 4.48, "formation_energy_eV_per_atom": -2.507, "band_gap_eV": 3.5, "least_direct_gap_eV": 3.53, "magnetic_order": "none"}, "measured": ["Measured at an unlisted temperature: a = 6.668 Å, b = 8.890 Å, c = 7.152 Å and β = 113.36° (Rath et al., American Mineralogist 88, 293, 2003; COD 9002892). The relaxed volume is 1.6% larger. In the measured cell, the relaxed fractional coordinates put every atom within 0.04 Å of its measured place."], "notes_on_the_results": {"notes": ["Relaxed CaSnSiO₅: space group C2/c, 16 atoms in the primitive cell, 12.35 Å³ per atom, 4.48 g/cm³", "Neighbours: Ca has 9 O (5 at 2.23 to 2.42, 2 at 2.77 and 2 at 3.15 Å) and 1 Si at 3.07 Å. Sn has 6 O (2 at 1.97, 2 at 2.12 and 2 at 2.13 Å) [SnO₆ octahedron, angles 84 to 96°]. Si has 4 O at 1.65 Å [SiO₄ tetrahedron, angles 103 to 113°]. O1 has 2 Sn at 1.97 Å (131° apart) and 1 Ca at 2.23 Å. O2 has 1 Si at 1.65 Å, 1 Sn at 2.13 Å (Si–O–Sn 125°) and 2 Ca at 2.42 and 2.77 Å. O3 has 1 Si at 1.65 Å, 1 Sn at 2.12 Å (Si–O–Sn 137°) and 2 Ca at 2.42 and 3.15 Å. The shortest Sn–Si distance is 3.36 Å, Ca–Sn 3.43 Å and Sn–Sn 3.59 Å.", "Formation energy: −2.507 eV per atom, from fcc Ca (space group Fm-3m), white Sn (space group I4_1/amd; revPBE+D3 puts this form 96 meV per atom lower than grey Sn), Si (space group Fd-3m) and O₂ molecules.", "Magnetism: no moments survive from a start with parallel spins.", "Band gap (revPBE+D3): 3.50 eV, indirect, from the zone-boundary point k = (0.5, 0.5, 0) to Γ. The least direct gap is 3.53 eV, at Γ. Here k is in the reciprocal axes of the conventional cell."]}, "run_times": {"this_calculation": ["revPBE+D3 single point, 2 runs (16 atoms): 7 s (48 k-points, spin-polarised) and 13 s (245 k-points) on 4 vCPUs (AMD EPYC).", "revPBE+D3 relaxation (16 atoms, 48 k-points, 6 steps): 9 s on 4 vCPUs (AMD EPYC).", "revPBE+D3 single point with band energies, 2 runs (16 atoms, 48 k-points): 6 s (bands at 13 k-points) and 13 s (bands at 108 k-points) on 4 vCPUs (AMD EPYC).", "s-dftd3, D3 dispersion energies at several volumes (16 atoms): 2 s on 4 vCPUs (AMD EPYC).", "Together these used 3.3 vCPU-minutes."]}}